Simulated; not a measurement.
{"series": "Ir on Hf's site in different crystals", "what_changes": "the host, in order of its band gap", "about": "These values are gathered from the members' own records, and the series may have further members that aren't given here. A pair of members is compared in the methods that have both. The methods disagree on it if two put it in opposite orders, each by more than any stated margin, and it's otherwise too close to tell if one is within that margin. Signs are counted likewise. A percentage is null where the mean size is within the margin. Agreement between methods doesn't show that they're right.", "quantities": [{"quantity": "the donor level, at which it stops being positive, in eV below the conduction-band bottom", "methods_and_checks": ["Each member is one guest atom in a supercell at one k-point, corrected for the cell's size, and usually by a larger cell in r²SCAN, which in narrow gaps has four. With VASP its structures were searched for in PBEsol and relaxed in r²SCAN, with rVV10 where that is named. The hybrids HSE06 and DD-RSH-CAM, in our DFT code, start mainly from those and from each other's, and r²SCAN's levels are set against HSE06's band edges, so the three aren't independent. Spin–orbit coupling is left out. Where an element has several sites, members may be on different ones. A value that isn't settled is left out, and the members' own records have further doubts. On 104 measured levels r²SCAN was 14% of the gap off on average, which passed our mark. It missed on 3d metals on a site and in Ge. On 105 measured levels HSE06 was 13% of the gap off on average, which passed our mark. It missed on 3d metals on a site, on interstitials and in Ge. On 98 measured levels DD-RSH-CAM was 16% of the gap off on average, which passed our mark. It missed on 3d metals on a site, on interstitials, in Ge, on single acceptors, on interstitial hydrogen and on 3d metals. The tests of the method as it's run here weren't blind: the calculation, and our rules for which values count, were refined after results on those cases had been seen, though nothing was fitted to them. In earlier blind tests against measurement, all three passed our mark on hydrogen and missed it on single donors, and r²SCAN passed it on 3d metals and missed it on single acceptors. A level in the gap is never negative, so the tally of signs says nothing here."], "members": [{"member": "HfS2 (P-3m1)", "note": "None is counted, though there may be one, in each method."}, {"member": "HfO2 (P2_1/c)", "r²SCAN": 3.98, "HSE06": 4.06, "DD-RSH-CAM": 4.74}, {"member": "HfO2 (Pca2_1)", "r²SCAN": 4.3, "HSE06": 4.37, "DD-RSH-CAM": 4.87}, {"member": "HfO2 (P4_2/nmc)", "r²SCAN": 4.14, "HSE06": 4.16, "DD-RSH-CAM": 4.72}], "agreement": {"margin": 0.05, "all methods": {"on_each_member's_sign": {"agree": 3, "disagree": 0}, "on_each_pair's_order": {"agree": 2, "disagree": 0, "too_close_to_tell": 1}}, "HSE06 against r²SCAN": {"on_each_member's_sign": {"agree": 3, "disagree": 0}, "on_each_pair's_order": {"agree": 3, "disagree": 0}, "mean_difference": 0.0567, "mean_absolute_difference_as_percent_of_the_mean_size": 1.4, "mean_absolute_difference_in_changes_between_members_as_percent_of_their_mean_size": 18.7}, "DD-RSH-CAM against r²SCAN": {"on_each_member's_sign": {"agree": 3, "disagree": 0}, "on_each_pair's_order": {"agree": 2, "disagree": 0, "too_close_to_tell": 1}, "mean_difference": 0.637, "mean_absolute_difference_as_percent_of_the_mean_size": 15.4, "mean_absolute_difference_in_changes_between_members_as_percent_of_their_mean_size": 59.4}}}, {"quantity": "the acceptor level, at which it turns negative, in eV above the valence-band top", "methods_and_checks": ["Each member is one guest atom in a supercell at one k-point, corrected for the cell's size, and usually by a larger cell in r²SCAN, which in narrow gaps has four. With VASP its structures were searched for in PBEsol and relaxed in r²SCAN, with rVV10 where that is named. The hybrids HSE06 and DD-RSH-CAM, in our DFT code, start mainly from those and from each other's, and r²SCAN's levels are set against HSE06's band edges, so the three aren't independent. Spin–orbit coupling is left out. Where an element has several sites, members may be on different ones. A value that isn't settled is left out, and the members' own records have further doubts. On 104 measured levels r²SCAN was 14% of the gap off on average, which passed our mark. It missed on 3d metals on a site and in Ge. On 105 measured levels HSE06 was 13% of the gap off on average, which passed our mark. It missed on 3d metals on a site, on interstitials and in Ge. On 98 measured levels DD-RSH-CAM was 16% of the gap off on average, which passed our mark. It missed on 3d metals on a site, on interstitials, in Ge, on single acceptors, on interstitial hydrogen and on 3d metals. The tests of the method as it's run here weren't blind: the calculation, and our rules for which values count, were refined after results on those cases had been seen, though nothing was fitted to them. In earlier blind tests against measurement, all three passed our mark on hydrogen and missed it on single donors, and r²SCAN passed it on 3d metals and missed it on single acceptors. A level in the gap is never negative, so the tally of signs says nothing here."], "members": [{"member": "HfS2 (P-3m1)", "note": "It rests on a trapped carrier's orbital in r²SCAN+rVV10.", "r²SCAN+rVV10": 0.37, "HSE06": 0.18, "DD-RSH-CAM": 0.26}, {"member": "HfO2 (P2_1/c)", "r²SCAN": 2.6, "HSE06": 2.61, "DD-RSH-CAM": 3.18}, {"member": "HfO2 (Pca2_1)", "r²SCAN": 2.63, "HSE06": 2.67, "DD-RSH-CAM": 3.23}, {"member": "HfO2 (P4_2/nmc)", "r²SCAN": 3.11, "HSE06": 3.18, "DD-RSH-CAM": 3.65}], "agreement": {"margin": 0.05, "all methods": {"on_each_member's_sign": {"agree": 4, "disagree": 0}, "on_each_pair's_order": {"agree": 5, "disagree": 0, "too_close_to_tell": 1}}, "DD-RSH-CAM against HSE06": {"on_each_member's_sign": {"agree": 4, "disagree": 0}, "on_each_pair's_order": {"agree": 5, "disagree": 0, "too_close_to_tell": 1}, "mean_difference": 0.42, "mean_absolute_difference_as_percent_of_the_mean_size": 19.4, "mean_absolute_difference_in_changes_between_members_as_percent_of_their_mean_size": 17.2}, "r²SCAN against HSE06": {"on_each_member's_sign": {"agree": 3, "disagree": 0}, "on_each_pair's_order": {"agree": 2, "disagree": 0, "too_close_to_tell": 1}, "mean_difference": -0.04, "mean_absolute_difference_as_percent_of_the_mean_size": 1.4, "mean_absolute_difference_in_changes_between_members_as_percent_of_their_mean_size": 10.5}}}, {"quantity": "formation energy from the elements at 0 K, with the Fermi level in mid-gap, in eV", "methods_and_checks": ["The guest comes from its element at 0 K, and any atom that it replaces returns to its own, so no compound limits their chemical potentials. The Fermi level is in the middle of HSE06's gap, and each method has its own lowest charge there. The elements have r²SCAN's structures and magnetic orders in each method, but for weak moments and moves worth under 0.05 eV, and any change that r²SCAN found in a larger supercell is added in each. Unless it's noted otherwise, the r²SCAN and rev-vdW-DF2 values are VASP's, shifted by our DFT code's difference from it on single points in r²SCAN. The HSE06 value comes from the same code and supercells as its levels, with no dispersion forces. The rev-vdW-DF2 value comes from single points in VASP on r²SCAN's structures and spins, at each charge within 0.5 eV of the lowest in r²SCAN. HSE06's and rev-vdW-DF2's formation energies haven't been checked against measurements."], "members": [{"member": "HfS2 (P-3m1)", "note": "HSE06's value rests on elemental Hf and Ir, and a hybrid is poorly suited to a metal with partly filled d bands.", "r²SCAN+rVV10": 4.86, "HSE06": 4.45, "rev-vdW-DF2": 4.45}, {"member": "HfO2 (P2_1/c)", "note": "HSE06's value rests on elemental Hf and Ir, and a hybrid is poorly suited to a metal with partly filled d bands. The shift of VASP's values is 0.26 eV downwards.", "r²SCAN": 10.29, "HSE06": 9.93, "rev-vdW-DF2": 10.0}, {"member": "HfO2 (Pca2_1)", "note": "HSE06's value rests on elemental Hf and Ir, and a hybrid is poorly suited to a metal with partly filled d bands. The shift of VASP's values is 0.23 eV downwards.", "r²SCAN": 10.05, "HSE06": 9.72, "rev-vdW-DF2": 9.77}, {"member": "HfO2 (P4_2/nmc)", "r²SCAN": 10.57, "rev-vdW-DF2": 10.38}], "agreement": {"margin": 0.1, "all methods": {"on_each_member's_sign": {"agree": 4, "disagree": 0}, "on_each_pair's_order": {"agree": 5, "disagree": 0}}, "HSE06 against rev-vdW-DF2": {"on_each_member's_sign": {"agree": 3, "disagree": 0}, "on_each_pair's_order": {"agree": 3, "disagree": 0}, "mean_difference": -0.04, "mean_absolute_difference_as_percent_of_the_mean_size": 0.5, "mean_absolute_difference_in_changes_between_members_as_percent_of_their_mean_size": 1.3}, "r²SCAN against rev-vdW-DF2": {"on_each_member's_sign": {"agree": 3, "disagree": 0}, "on_each_pair's_order": {"agree": 3, "disagree": 0}, "mean_difference": 0.253, "mean_absolute_difference_as_percent_of_the_mean_size": 2.5, "mean_absolute_difference_in_changes_between_members_as_percent_of_their_mean_size": 16.4}}}]}